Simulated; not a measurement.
{"formula": "NiHfF6", "space_group": "R-3", "property": "band gap and magnetic moments under pressure", "method": {"name": "r²SCAN+U (U = 2.4 eV on Ni), from cells of slightly less and more volume with the shape and atoms relaxed, at 0 K", "program": "dft", "known_error": "In our tests of r²SCAN on nine mostly stiff crystals without moments, the gap's dE/d ln V was on average 1.0 eV from the measured one and its dE/dP 7 meV per GPa, though a soft crystal's error per GPa can be many times that, and those tests say nothing of a magnet's slopes."}, "notes": ["The slopes leave out spin–orbit coupling, which can change them.", "The remaining notes are on the crystal's structure and ground state.", "In our tests on five chlorides and bromides, the gap in r²SCAN with a U was up to 1.5 eV too narrow. We have tested no fluoride, whose gap may be several eV too narrow.", "r²SCAN+U can choose the wrong magnetic order, or give one to a crystal that really has none."], "caution": "Some of these results are doubtful; see the notes after them.", "structure": {"cell": {"a": 5.307, "c": 13.925}, "sites": [["Ni", "3a", 0, 0, 0], ["Hf", "3b", 0, 0, 0.5], ["F", "18f", -0.0011, 0.3951, 0.2498]], "relaxed_in": "r²SCAN+U (U = 2.4 eV on Ni)", "starting_structure": "a calculated one, made by putting other elements into a structure from the Materials Project or the Crystallography Open Database and relaxing it with the learned potential PET-OMat"}, "values": {"gap_slope_with_pressure_meV_per_GPa": -19.1, "gap_slope_with_log_volume_eV": 0.2, "least_direct_gap_slope_with_log_volume_eV": 0.17, "log_moment_slope_with_log_volume": -0.01, "hydrostatic_bulk_modulus_GPa": 10.4}, "ground_state": {"method": "r²SCAN+U", "program": "dft", "energy_above_hull_meV_per_atom": 13, "band_gap_eV": 5.52, "band_gap_with_spin_orbit_eV": 5.49, "magnetic_order": "antiferromagnetic"}, "notes_on_the_results": {"notes": ["With 2% less and more volume (steps of 0.02 in ln V), and the shape and atoms relaxed, in the same magnetic order, the pressure changes by +0.24 and −0.17 GPa, which is a bulk modulus of 10.4 GPa. Each 1% of volume changes a by 0.54% and c by −0.09%.", "The r²SCAN+U gap changes by −3 meV when squeezed and by +5 meV when stretched, so dE/d ln V is 0.20 eV and dE/dP is −19.1 meV per GPa.", "The least direct gap changes by −3 meV when squeezed and by +4 meV when stretched, so its dE/d ln V is 0.17 eV and its dE/dP is −16.7 meV per GPa.", "The integral of the spin density's size, which is 0.25 μB per atom, changes by +0.02% when squeezed and by −0.03% when stretched, so d ln m/d ln V is −0.01.", "A slope of under 1 eV in the volume is within the method's error, so even its sign is unsure."]}, "run_times": {"this_property": ["r²SCAN+U relaxation in a fixed cell, 9 runs (16 atoms, 196 k-points, spin-polarised): from 36 s (1 step) to 90 s (4 steps) on 16 vCPUs (AMD EPYC), summing to 10 min.", "r²SCAN+U single point with band energies, 3 runs (16 atoms, 196 k-points, bands at 53 k-points, spin-polarised): 24 to 32 s each on 16 vCPUs (AMD EPYC), summing to 86 s.", "Together these used 3.2 vCPU-hours."]}}